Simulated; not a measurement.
{"formula": "Ca3Pd3TlPb2", "space_group": "Amm2", "property": "plasma frequency and Fermi velocity", "method": {"name": "r²SCAN", "program": "The DFT code and BoltzTraP2 26.3.1", "known_error": "In our tests on 28 metals, its plasma frequencies missed the measured ones by 13% in the median and were mostly too high, most of all in the magnets Fe and FeSn, at 1.7 and 2.6 times the measured."}, "notes": ["BoltzTraP2 interpolated the bands from 443 irreducible k-points. The sums over the Fermi surface are at 300 K, without spin–orbit coupling. The plasma frequency is Drude's, unscreened. All electrons are taken to have one mean free path λ, which isn't calculated. Correlations that make electrons heavier are left out."], "values": {"plasma_frequency_eV": 3.65, "rms_fermi_velocity_1e5_m_per_s": 5.41, "resistivity_times_mean_free_path_1e-16_ohm_m2": 21.9, "lowest_plasma_frequency_eV": 3.42, "highest_plasma_frequency_eV": 4.03, "resistivity_times_mean_free_path_along_best_axis_1e-16_ohm_m2": 19.2, "resistivity_times_mean_free_path_along_worst_axis_1e-16_ohm_m2": 24.5}, "structure": {"cell": {"a": 3.965, "b": 13.528, "c": 7.808}, "sites": [["Ca", "2a", 0, 0, 0], ["Ca", "4d", 0, 0.1998, 0.3939], ["Pd", "2a", 0, 0, 0.5986], ["Pd", "4e", 0.5, 0.1682, 0.0936], ["Tl", "2b", 0.5, 0, 0.3274], ["Pb", "4e", 0.5, 0.1322, 0.7277]], "relaxed_in": "r²SCAN", "starting_structure": "a calculated one from the Open Quantum Materials Database"}, "ground_state": {"method": "r²SCAN", "program": "dft", "energy_above_hull_meV_per_atom": 4, "magnetic_order": "none"}, "notes_on_the_results": {"notes": ["The plasma frequency is 4.03 eV along a, 3.46 along b and 3.42 along c, with a root mean square of 3.65. On their own k-mesh, these sums have 0.40 states per eV and atom at the Fermi level.", "The resistivity times λ is 19.2 × 10⁻¹⁶ Ω m² along a, 22.8 along c and 24.5 along b, with a harmonic mean of 21.9."]}, "run_times": {"this_property": ["r²SCAN single point with band energies (9 atoms, 210 k-points, bands at 72 k-points): 27 s on 4 vCPUs (Intel Xeon).", "r²SCAN single point with band energies, 4 runs (9 atoms, 210 k-points): from 45 s to 65 s (both of those: bands at 320 k-points) on 16 vCPUs (Intel Xeon), summing to 3.8 min.", "BoltzTraP2, band interpolation and Boltzmann transport, 3 runs (9 atoms, 5 bands): from 8 s (72 irreducible k-points) to 10 s (443 irreducible k-points) on 4 vCPUs (AMD EPYC), summing to 27 s.", "Together these used 65 vCPU-minutes."]}}